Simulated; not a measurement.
{"subject": "Segregation of Sn to the coincidence interface of Cu(111) with Ta-terminated rock-salt TaN(111)", "series": ["Guests at the coincidence interface of Cu(111) with Ta-terminated rock-salt TaN(111), in which the guest changes", "Sn at the interfaces of Cu (fcc), in which the other material or the faces that meet changes"], "method": "Plane-wave PAW r²SCAN, at a cutoff of 510 eV, with no spin–orbit coupling, zero-point energy or entropy. The periodic cell has 154 sites and one guest for every 0.72 nm² of the interface, 9.1 Å from its images. Its size is fixed, and its second interface, whose atoms are held, is 14.6 Å away across the Cu. The learned potential PET-MAD proposed forms at the interface from 41 starts. r²SCAN relaxed 7 of those forms, mostly the likeliest to be lowest. The perfect crystal, in a cell of 108 sites, was searched likewise. The starts had the guest both on sites and in holes, and an atom that it replaces goes to the perfect crystal. A guest beside a vacancy wasn't tried, and a large one may lie lower there. Nor was it tried on the sites of the TaN or inside that, where it may lie lower. Relaxations ran to 0.015 eV/Å, looser than the program's default, on 6 k-points with a Gaussian smearing of 0.25 eV. Each energy is a single point on 33 k-points, at a smearing of 0.15 eV, with a search for lower electronic states, extrapolated to no smearing. In those the program solves a few k-points and interpolates to the rest, which isn't its default, and the search's trials take a coarser mesh. The other cells' meshes are about as dense. The other methods are such single points on r²SCAN's lowest structures, scaled to their own volume of Cu: PBEsol (480 eV, lengths × 0.9964) and RPBE (480 eV, lengths × 1.0269). Neighbours are an element's atoms up to 1.25 times as far as its nearest. A segregation energy is a form's energy less that of the guest's lowest form in the perfect crystal, so a negative one means that the interface binds it. Whether the guest would dissolve or precipitate isn't tested.", "known_errors": "In our tests on 6 cases at interfaces, twice the area moved the lowest segregation energy by 0.04 eV on average (8% of the mean size, and at most 0.11 eV), and the change in the work of separation by 0.07 eV on average (8% of the mean size, and at most 0.18 eV). Harder searches on other potentials found a form over 0.05 eV lower, in the bulk or at the interface, in none of 20 random cases, and on the faces in 4 of 20. None of those tests had a compound wire or SiO2. ", "lab_check": "Too few measurements could be compared to pass or fail our segregation energies at interfaces. Against the only one, a loosely measured enthalpy at Al's interface with Al₂O₃, r²SCAN bound the guest too weakly, by 57% of the measured size.", "clean_interface": {"method": "r²SCAN", "surface_cells_of_wire_and_partner": [13, 9], "angle_between_their_shortest_lattice_vectors_deg": 13.9, "wire_strain_percent": 0, "partner_principal_strains_percent": [-2.3, -2.3], "wire_thickness_A": 14.6, "partner_thickness_A": 10.1, "wire_atoms_in_a_full_layer": 13, "wire_atoms_added_at_the_interface": 0, "wires_outer_layers": [{"atoms": 13, "spacing_from_the_partners_first_layer_A": 2.23}], "pairs_across_the_interface": {"Cu-N": {"shortest_A": 3.46}, "Cu-Ta": {"shortest_A": 2.46, "within_3.62_A": {"pairs_per_nm2": 52.8, "mean_A": 2.85}}}, "work_of_separation_J_m2": 4.08, "work_of_parting_one_layer_within_the_wire_J_m2": 2.9, "partner": "Every layer of it has distorted, by 0.15 to 0.3 Å.", "found_by": "learned potentials' searches over translations and the number of the wire's atoms, with the lowest forms relaxed in r²SCAN. The orientation and termination were chosen, and the interface was kept sharp."}, "in_the_perfect_crystal": [{"form": "in place of Cu", "r²SCAN": {"site_without_the_guest": {"neighbours": "12 Cu at a mean 2.53 Å", "Voronoi_volume_A3": 11.4}, "guest_to_neighbours_A": {"Cu": [2.62, 2.62, 2.62, 2.62, 2.62, 2.62, 2.62, 2.62, 2.62, 2.62, 2.62, 2.62]}, "guest_Voronoi_volume_A3": 12.7, "largest_move_of_the_host_A": 0.09, "guest_Bader_charge_e": 0.35}}], "at_the_interface": [{"form": "in place of Cu, 3.1 Å from the plane", "such_places_per_nm2": 1.39, "r²SCAN": {"site_without_the_guest": {"neighbours": "12 Cu at a mean 2.55 Å", "Voronoi_volume_A3": 11.7}, "guest_to_neighbours_A": {"Cu": [2.62, 2.62, 2.62, 2.63, 2.64, 2.64, 2.64, 2.64, 2.64, 2.65, 2.65, 2.65]}, "guest_Voronoi_volume_A3": 12.9, "largest_move_of_the_host_A": 0.11, "guest_Bader_charge_e": 0.31, "segregation_energy_eV": -0.32}}, {"form": "in place of Cu, 3.1 Å from the plane", "such_places_per_nm2": 1.39, "r²SCAN": {"site_without_the_guest": {"neighbours": "12 Cu at a mean 2.56 Å", "Voronoi_volume_A3": 11.8}, "guest_to_neighbours_A": {"Cu": [2.55, 2.58, 2.58, 2.62, 2.63, 2.64, 2.66, 2.66, 2.67, 2.69, 2.72, 2.74, 3.11]}, "guest_Voronoi_volume_A3": 13.0, "largest_move_of_the_host_A": 0.18, "guest_Bader_charge_e": 0.32, "segregation_energy_eV": -0.25}}, {"form": "in place of Cu, 1.0 Å from the plane (the roomiest site)", "such_places_per_nm2": 1.39, "r²SCAN": {"site_without_the_guest": {"neighbours": "9 Cu at a mean 2.58 Å and 3 Ta at a mean 2.81 Å", "Voronoi_volume_A3": 12.8}, "guest_to_neighbours_A": {"Cu": [2.5, 2.57, 2.59, 2.6, 2.6, 2.61, 2.65, 2.69, 2.98], "Ta": [2.87, 2.9, 3.05]}, "guest_Voronoi_volume_A3": 14.0, "largest_move_of_the_host_A": 0.15, "guest_Bader_charge_e": 0.03, "segregation_energy_eV": -0.24}}, {"form": "in place of Cu, 1.0 Å from the plane", "such_places_per_nm2": 1.39, "r²SCAN": {"site_without_the_guest": {"neighbours": "9 Cu at a mean 2.58 Å and 3 Ta at a mean 2.82 Å", "Voronoi_volume_A3": 12.7}, "guest_to_neighbours_A": {"Cu": [2.49, 2.56, 2.59, 2.6, 2.61, 2.62, 2.64, 2.69, 2.95], "Ta": [2.88, 2.88, 3.07]}, "guest_Voronoi_volume_A3": 13.9, "largest_move_of_the_host_A": 0.15, "guest_Bader_charge_e": 0.05, "segregation_energy_eV": -0.21}}, {"form": "in place of Cu, 1.0 Å from the plane", "such_places_per_nm2": 1.39, "r²SCAN": {"site_without_the_guest": {"neighbours": "9 Cu at a mean 2.57 Å and 3 Ta at a mean 2.79 Å", "Voronoi_volume_A3": 12.5}, "guest_to_neighbours_A": {"Cu": [2.5, 2.56, 2.56, 2.6, 2.62, 2.63, 2.63, 2.67, 2.92], "Ta": [2.83, 2.87, 3.07]}, "guest_Voronoi_volume_A3": 13.8, "largest_move_of_the_host_A": 0.16, "guest_Bader_charge_e": 0.03, "segregation_energy_eV": -0.17}}, {"form": "in place of Cu, 1.0 Å from the plane", "such_places_per_nm2": 1.39, "r²SCAN": {"site_without_the_guest": {"neighbours": "9 Cu at a mean 2.57 Å and 3 Ta at a mean 2.79 Å", "Voronoi_volume_A3": 12.5}, "guest_to_neighbours_A": {"Cu": [2.5, 2.55, 2.56, 2.61, 2.61, 2.62, 2.65, 2.67, 2.92], "Ta": [2.82, 2.89, 3.09]}, "guest_Voronoi_volume_A3": 13.8, "largest_move_of_the_host_A": 0.17, "guest_Bader_charge_e": 0.03, "segregation_energy_eV": -0.16}}, {"form": "in place of Cu, 1.6 Å from the plane (the tightest site)", "such_places_per_nm2": 1.39, "r²SCAN": {"site_without_the_guest": {"neighbours": "9 Cu at a mean 2.43 Å and 1 Ta at a mean 2.46 Å", "Voronoi_volume_A3": 11.0}, "guest_to_neighbours_A": {"Cu": [2.44, 2.44, 2.45, 2.56, 2.57, 2.58, 2.58, 2.59, 2.59], "Ta": [2.65]}, "guest_Voronoi_volume_A3": 12.5, "largest_move_of_the_host_A": 0.19, "guest_Bader_charge_e": 0.2, "segregation_energy_eV": 0.62}}], "lowest_form": {"segregation_energy_eV": {"r²SCAN": -0.32, "PBEsol": -0.35, "RPBE": -0.42}, "agreement": "The methods agree on the sign. In r²SCAN, PBEsol and RPBE the interface binds the guest. They span 0.10 eV, or 24% of the largest."}, "cohesion": {"method": "The cell is parted between its two materials by 13 Å of vacuum, with a dipole correction, and relaxed. The change in the work of separation is the guest's energy on the faces less that in its lowest form at the interface (Rice and Wang's measure), so a positive one strengthens it and a negative one embrittles it. This is ideal brittle parting, with no plasticity, and it matters only as far as the guest gathers there. r²SCAN relaxed 8 of the potential's forms on the faces. The two materials stay joined at the cell's second interface.", "lab_check": "This sort missed its lab check, of the sign of a guest's effect on adhesion. With the guest in the lowest form that counted on either face, r²SCAN (in some cases r²SCAN+rVV10) had the right sign in 12 of 13 cases where it lowers a measured adhesion, and in 6 of 11 where it raises one (3 of 11 before we found values on oxides' faces unsound, and stopped counting them). With the guest kept on the wire's face those were 9 of 13 and 9 of 11. Most of the measurements are loose, and a bare face can be far more reactive than a real one.", "doubts": ["Some of these results are doubtful; see the notes after them."], "with_the_guest_on_the_face_of_the_wire": {"form": "in place of Cu, 0.6 Å beyond the outermost plane of the face of Cu", "r²SCAN": {"site_without_the_guest": {"neighbours": "9 Cu at a mean 2.52 Å"}, "guest_off_that_site_A": 0.63, "guest_to_neighbours_A": {"Cu": [2.64, 2.64, 2.64, 2.64, 2.65, 2.65, 3.02, 3.02, 3.03]}, "largest_move_of_the_host_A": 0.06, "guest_Bader_charge_e": 0.22, "change_in_work_function_eV": -0.11, "segregation_energy_eV": -1.51}, "change_in_work_of_separation_eV_per_guest": {"r²SCAN": -1.19, "PBEsol": -1.09, "RPBE": -0.79}}, "with_the_guest_on_the_face_of_the_other_material": {"form": "added, 2.2 Å beyond the outermost plane of the face of TaN", "r²SCAN": {"guest_to_neighbours_A": {"Ta": [2.82, 2.82, 3.27], "N": [3.72, 4.11, 4.2]}, "largest_move_of_the_host_A": 0.12, "guest_Bader_charge_e": -0.33, "change_in_work_function_eV": -0.03, "segregation_energy_eV": -1.78}}, "notes_on_the_results": {"doubts": ["The clean Cu parts more easily within itself, so this isn't where the joint would break, and its own atoms may also gain by staying on the other face."]}}, "structure": {"about": "The lowest form at the interface, relaxed in r²SCAN, in Å, from the guest outwards. The interface is normal to z.", "cell": [[8.849, 2.19, 0.0], [-6.321, 6.569, 0.0], [-0.134, -0.083, 24.787]], "atoms": "Sn 0.00 0.00 0.00; Cu 2.62 0.03 0.00; Cu -1.35 2.24 0.00; Cu -1.28 -2.29 0.00; Cu -1.19 -0.90 2.16; Cu 1.24 2.33 -0.10; Cu 1.36 -0.60 2.18; Cu -0.20 1.49 2.17; Cu 1.40 -2.24 -0.11; Cu -2.64 -0.10 -0.10; Cu 1.30 0.75 -2.18; Cu -1.30 0.75 -2.18; Cu 0.00 -1.50 -2.19; Cu 2.24 1.76 2.04; Cu 0.41 -2.87 2.01; Cu -2.68 1.08 2.03; Cu -0.03 2.93 -2.18; Cu -2.52 -1.49 -2.18; Cu 2.56 -1.44 -2.18; Ta -0.01 0.02 4.33; Cu -3.75 2.16 -0.27; Cu 3.72 -0.90 2.13; Cu -1.09 3.68 2.13; Cu -2.66 -2.78 2.13; Cu 3.83 -2.18 -0.08; Cu -2.51 2.95 -2.21; Cu -3.79 0.71 -2.25; Cu 1.27 -3.64 -2.25; Cu 2.51 2.92 -2.26; Cu -1.30 -3.65 -2.22; Cu 3.81 0.70 -2.22; Cu 1.27 -0.73 -4.23; Cu 0.01 1.46 -4.23; Cu -1.26 -0.73 -4.24; Cu 2.82 -3.22 1.97; Cu 1.37 4.05 2.01; Cu -4.23 -0.84 1.98; Cu 5.04 -0.04 -0.08; Cu -5.11 -0.03 -0.28; Ta -2.91 -0.68 4.20; Cu -2.51 1.47 -4.26; Cu -0.01 -2.91 -4.26; Cu 2.53 1.44 -4.26; Ta -0.87 -2.87 4.21; Ta 2.89 0.67 4.27; Ta 2.08 -2.16 4.25; Ta 0.81 2.87 4.27; Ta -2.09 2.22 4.25; Cu -5.07 1.44 1.56; Cu 5.06 -1.46 -2.20; Cu 2.54 -2.90 -4.27; Cu -3.77 -0.74 -4.28; Cu 1.25 3.65 -4.28; Cu -1.26 3.66 -4.29; Cu -2.53 -2.92 -4.30; Cu 3.80 -0.74 -4.29; N -1.29 -1.22 5.55; N 1.60 -0.53 5.68; N -0.49 1.65 5.68; Cu 0.01 0.01 -6.31; N 2.59 2.50 5.39; N 0.81 -3.45 5.49; N -3.44 0.99 5.48; Ta -5.05 1.51 4.04; Cu 6.29 -2.16 -0.07; Cu -6.33 2.24 -0.26; Cu 1.26 -2.16 -6.30; Cu -2.50 0.00 -6.30; Cu -5.05 1.46 -4.28; Cu 1.25 2.18 -6.31; Cu -1.23 2.19 -6.33; Cu 2.52 -0.02 -6.34; Cu -1.27 -2.16 -6.34; Ta 5.03 -1.47 4.42; Ta 1.37 1.33 6.89; Ta 0.27 -1.86 6.93; Ta -1.87 0.35 6.92; N 4.66 0.39 5.45; N 3.62 -2.79 5.64; Ta 3.43 -0.94 6.73; Ta -0.86 3.48 6.71; Cu -3.76 2.20 -6.28; Ta -2.58 -2.45 6.87; Cu 3.80 -2.19 -6.38; N 0.00 0.02 7.91; Cu -5.06 -0.02 -6.29; Cu 5.06 0.00 -6.39; Ta -4.71 -0.23 6.87; Ta -3.98 2.52 6.93; Cu 0.03 -1.42 -8.40; Cu -1.23 0.71 -8.40; Cu 1.24 0.74 -8.41; N 2.11 -2.15 7.99; N -2.08 2.20 8.00; N 0.65 2.94 8.17; N 2.93 0.55 8.20; N -1.02 -3.08 8.31; N -3.13 -0.88 8.33; Cu -2.56 -1.42 -8.47; Cu 2.53 -1.50 -8.47; Cu 0.06 2.94 -8.48; N 6.86 -1.93 5.49; Cu 1.31 -3.60 -8.25; Cu -3.78 0.69 -8.25; Cu 2.49 2.95 -8.27; Cu -2.43 2.86 -8.38; Cu -6.33 2.21 -6.29; Cu 3.70 0.70 -8.39; Cu -1.24 -3.54 -8.41; Cu 6.33 -2.18 -6.39; Ta -1.25 -1.19 9.39; Ta 1.46 -0.61 9.43; Ta -0.55 1.51 9.43; N 4.95 -1.54 8.22; Ta -6.72 1.88 6.88; Ta 2.30 2.24 9.43; N -5.21 1.31 8.40; Cu 5.06 -1.46 -8.48; Ta 0.85 -3.41 9.43; Ta -3.38 0.99 9.44; Ta 3.57 -2.88 9.43; Ta 4.47 0.11 9.63; Cu -1.17 -0.86 -10.55; Cu 1.36 -0.57 -10.57; Cu -0.16 1.45 -10.58; Cu -2.62 1.06 -10.44; Cu 0.40 -2.79 -10.46; Cu 2.26 1.75 -10.47; N 1.14 1.07 10.85; N 0.26 -1.88 10.83; N -1.87 0.38 10.83; Cu -2.61 -2.78 -10.58; Cu -1.09 3.66 -10.59; N -1.04 3.21 10.75; N -2.56 -2.45 10.69; N 3.15 -1.15 10.76; Cu 3.74 -0.87 -10.60; Cu 2.81 -3.20 -10.45; Cu -4.18 -0.79 -10.47; Cu 1.40 4.02 -10.49; Cu -5.04 1.50 -10.10; N -4.74 -0.27 10.72; Ta 6.59 -2.09 9.61; N -3.98 2.52 10.88; Ta -0.15 -0.13 12.00; Ta 0.70 2.81 12.05; Ta 2.89 0.61 12.07; Ta 1.98 -2.28 12.10; Ta -2.25 2.12 12.11; Ta -3.08 -0.89 12.09; Ta -1.04 -3.09 12.10; N -6.78 1.84 10.72; Ta 4.94 -1.56 11.97; Ta -5.24 1.29 12.22"}, "run_times": ["relaxations with the learned potential PET-MAD, which propose the guest's sites, 3 runs (108 to 154 atoms): 125 to 258 s each on 16 vCPUs (AMD EPYC).", "r²SCAN relaxation, 4 runs (108 to 109 atoms): 95 to 622 s each on 8 vCPUs (AMD EPYC, Intel Xeon).", "r²SCAN single point, with a search for lower electronic states, in the DFT code, 3 runs (108 to 154 atoms): 36 to 99 s each on one H200.", "r²SCAN single point, with a search for lower electronic states, in the DFT code, 8 runs (108 to 154 atoms): 709 to 3,822 s each on 16 vCPUs (AMD EPYC, AMD EPYC 9755, Intel Xeon).", "PBEsol stresses of the perfect crystal, for its lattice, in the DFT code (1 atoms): 4 s on 16 vCPUs (AMD EPYC).", "PBEsol single point, with a search for lower electronic states, in the DFT code, 2 runs (108 to 154 atoms): 389 to 705 s each on 16 vCPUs (AMD EPYC).", "PBEsol single point, with a search for lower electronic states, in the DFT code, 2 runs (108 to 154 atoms): 22 to 44 s each on one H200.", "RPBE stresses of the perfect crystal, for its lattice, in the DFT code (1 atoms): 5 s on 16 vCPUs (AMD EPYC).", "RPBE single point, with a search for lower electronic states, in the DFT code, 2 runs (108 to 154 atoms): 456 to 667 s each on 16 vCPUs (AMD EPYC).", "RPBE single point, with a search for lower electronic states, in the DFT code, 5 runs (108 to 155 atoms): 30 to 59 s each on one H100.", "r²SCAN relaxation, in which at least one calculation stopped for want of memory: 222 s on 8 vCPUs (AMD EPYC).", "r²SCAN relaxation, 9 runs (154 atoms): 294 to 1,114 s each on 16 vCPUs (AMD EPYC, Intel Xeon).", "PBEsol single point, with a search for lower electronic states, in the DFT code, 4 runs (154 to 155 atoms): 33 to 54 s each on one H100.", "r²SCAN relaxation (154 atoms): 34 s on one H200.", "r²SCAN relaxation, 9 runs (154 to 155 atoms): 23 to 50 s each on one H100.", "r²SCAN single point, with a search for lower electronic states, in the DFT code, 4 runs (154 to 155 atoms): 90 to 107 s each on one H100.", "RPBE single point, with a search for lower electronic states, in the DFT code (154 atoms): 50 s on one H200."]}